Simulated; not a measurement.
{"formula": "MgHfN2", "space_group": "I4_1/amd", "property": "Seebeck coefficient against doping and temperature", "of": {"carriers": "electrons"}, "method": {"name": "Boltzmann equation at a constant relaxation time, on r²SCAN's bands with spin–orbit coupling", "program": "The DFT code and BoltzTraP2 26.3.1"}, "notes": ["BoltzTraP2 interpolated the bands from 114 k-points that symmetry leaves distinct, and misses further points near the edges by about 1 meV.", "Each mass is that of one parabolic band with as many electrons and the same conductivity or Seebeck coefficient.", "The values without an axis are for grains of all orientations side by side.", "While one sign of carrier conducts, the coefficient depends on how the relaxation time changes with energy, and not on its length. The second set of values has scattering in proportion to the density of states, which in doped crystals missed measurements by more, nearly always falling short, and sometimes had the wrong sign.", "The highest power factor is sought among the dopings of 10¹⁷ to 10²¹ per cm³ that give the coefficient the carriers' own sign, and leave the Fermi level within 0.5 eV of the gap.", "Doping only moves the Fermi level in the static crystal's bands, which is crude at 10²¹ per cm³. Phonon drag and polarons are left out, and whether the crystal can be so doped or so heated isn't calculated.", "The remaining notes are on the crystal's structure and ground state.", "The gap in r²SCAN is typically 20 to 30% too narrow, by our tests."], "caution": "Some of these results are doubtful; see the notes after them.", "structure": {"origin_choice": 2, "cell": {"a": 4.418, "c": 9.142}, "sites": [["Mg", "4a", 0, 0.75, 0.125], ["Hf", "4b", 0, 0.25, 0.375], ["N", "8e", 0, 0.25, 0.1353]], "relaxed_in": "r²SCAN", "starting_structure": "a calculated one from the Open Quantum Materials Database"}, "values": {"net_doping_per_cm3": [1e+18, 1e+19, 1e+20, 1e+21], "seebeck_coefficient_microvolt_per_K": {"300 K": [-367, -180, -52, null], "600 K": [-457, -263, -99, null], "900 K": [-509, -315, -138, null]}, "seebeck_coefficient_with_scattering_by_density_of_states_microvolt_per_K": {"300 K": [-318, -139, -32, null], "600 K": [-408, -216, -65, null], "900 K": [-459, -265, -94, null]}, "seebeck_coefficient_by_axis_microvolt_per_K": {"a": {"300 K": [-367, -180, -52, null], "600 K": [-457, -262, -99, null], "900 K": [-509, -314, -138, null]}, "c": {"300 K": [-369, -182, -54, null], "600 K": [-460, -266, -103, null], "900 K": [-511, -321, -146, null]}}, "conductivity_over_relaxation_time_1e18_per_ohm_m_s": {"300 K": [0.1, 0.99, 9.2, null], "600 K": [0.096, 0.96, 9.0, null], "900 K": [0.093, 0.93, 8.8, null]}, "conductivity_over_relaxation_time_by_axis_1e18_per_ohm_m_s": {"a": {"300 K": [0.14, 1.4, 13, null], "600 K": [0.13, 1.3, 13, null], "900 K": [0.13, 1.3, 12, null]}, "c": {"300 K": [0.02, 0.2, 2.0, null], "600 K": [0.02, 0.2, 2.0, null], "900 K": [0.02, 0.2, 1.9, null]}}, "undoped_seebeck_coefficient_microvolt_per_K": {"600 K": -420, "900 K": -298}, "undoped_seebeck_coefficient_with_scattering_by_density_of_states_microvolt_per_K": {"600 K": -835, "900 K": -609}, "undoped_seebeck_coefficient_by_axis_microvolt_per_K": {"a": {"600 K": -540, "900 K": -383}, "c": {"600 K": 365, "900 K": 266}}, "undoped_conductivity_over_relaxation_time_1e18_per_ohm_m_s": {"600 K": 7.8e-05, "900 K": 0.0059}, "undoped_conductivity_over_relaxation_time_by_axis_1e18_per_ohm_m_s": {"a": {"600 K": 0.0001, "900 K": 0.0076}, "c": {"600 K": 3.1e-05, "900 K": 0.0023}}, "undoped_carriers_of_each_sign_per_cm3": {"600 K": 570000000000000.0, "900 K": 4.5e+16}, "fermi_level_above_the_conduction_band_bottom_eV": {"300 K": [-0.04, 0.03, 0.2, null], "600 K": [-0.14, -0.02, 0.19, null], "900 K": [-0.27, -0.08, 0.17, null]}, "conductivity_mass_in_electron_masses": {"300 K": [0.28, 0.28, 0.31, null], "600 K": [0.29, 0.29, 0.31, null], "900 K": [0.3, 0.3, 0.32, null]}, "seebeck_mass_in_electron_masses": {"300 K": [0.37, 0.37, 0.38, null], "600 K": [0.38, 0.38, 0.38, null], "900 K": [0.38, 0.38, 0.39, null]}, "highest_power_factor_over_relaxation_time_1e10_W_per_m_K2_s": {"300 K": 3.4, "600 K": 9.3, "900 K": 17}, "doping_at_that_power_factor_per_cm3": {"300 K": 2e+19, "600 K": 6e+19, "900 K": 1e+20}, "seebeck_coefficient_at_that_power_factor_microvolt_per_K": {"300 K": -134, "600 K": -134, "900 K": -133}, "gap_of_these_bands_eV": 1.13}, "ground_state": {"method": "r²SCAN", "program": "dft", "energy_above_hull_meV_per_atom": 0, "magnetic_order": "none"}, "notes_on_the_results": {"notes": ["The bands have a gap of 1.13 eV, against a gap of 1.19 eV without spin–orbit coupling.", "Within 0.3 eV of their bottom, the conduction bands have minima at Γ (one valley).", "The undoped values hang on the gap, and the coefficient above all on the assumption that electrons and holes have the same relaxation time. At 600 and 900 K they hold only for a perfect crystal, since a real one's defects can outnumber so few carriers. At 600 K the coefficient can be tens of μV/K off, since the sums count no state over 18 kT from the Fermi level. At 300 K the gap is too wide for the sums to give them.", "A null Seebeck coefficient at one doping is where the Fermi level would lie over 0.5 eV beyond the gap, which wasn't calculated."], "on_the_method": {"known_error": "In our only tests with gaps over 1 eV in r²SCAN, on three oxides and TiCoSb, whose gaps reach 2.2 eV, it fell short of all 14 measured coefficients, typically by a third."}}, "run_times": {"this_property": ["r²SCAN+SOC single point with band energies, 3 runs (8 atoms, 5×5×5 k-mesh): from 5 s (bands at 39 k-points) to 9 s (bands at 51 k-points) on 16 vCPUs (AMD EPYC), summing to 20 s.", "BoltzTraP2, band interpolation and Boltzmann transport (8 atoms, 7 bands, 114 irreducible k-points): 4 s on 4 vCPUs (AMD EPYC).", "BoltzTraP2, band interpolation and search for valleys (8 atoms, 7 bands, 114 irreducible k-points): 3 s on 4 vCPUs (AMD EPYC).", "Together these used 5.8 vCPU-minutes."]}}